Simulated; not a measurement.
{"formula": "HfTaSn", "space_group": "I4/mmm", "property": "plasma frequency and Fermi velocity", "method": {"name": "r²SCAN", "program": "The DFT code and BoltzTraP2 26.3.1", "known_error": "In our tests on 28 metals, its plasma frequencies missed the measured ones by 13% in the median and were mostly too high, most of all in the magnets Fe and FeSn, at 1.7 and 2.6 times the measured."}, "notes": ["BoltzTraP2 interpolated the bands from 387 irreducible k-points. The sums over the Fermi surface are at 300 K, without spin–orbit coupling. The plasma frequency is Drude's, unscreened. All electrons are taken to have one mean free path λ, which isn't calculated. Correlations that make electrons heavier are left out."], "structure": {"cell": {"a": 4.055, "c": 15.171}, "sites": [["Hf", "4e", 0, 0, 0.1679], ["Ta", "4c", 0, 0.5, 0], ["Sn", "4e", 0, 0, 0.3604]], "relaxed_in": "r²SCAN", "starting_structure": "a calculated one from the Alexandria database"}, "values": {"plasma_frequency_eV": 3.74, "rms_fermi_velocity_1e5_m_per_s": 5.19, "resistivity_times_mean_free_path_1e-16_ohm_m2": 18.9, "lowest_plasma_frequency_eV": 3.64, "highest_plasma_frequency_eV": 3.79, "resistivity_times_mean_free_path_along_best_axis_1e-16_ohm_m2": 18.6, "resistivity_times_mean_free_path_along_worst_axis_1e-16_ohm_m2": 19.0}, "ground_state": {"method": "r²SCAN", "program": "dft", "energy_above_hull_meV_per_atom": 11, "magnetic_order": "none"}, "notes_on_the_results": {"notes": ["The plasma frequency is 3.79 eV in the ab plane and 3.64 along c, with a root mean square of 3.74. On their own k-mesh, these sums have 0.41 states per eV and atom at the Fermi level.", "The resistivity times λ is 19.0 × 10⁻¹⁶ Ω m² in the ab plane and 18.6 along c, with a harmonic mean of 18.9."]}, "run_times": {"this_property": ["r²SCAN single point with band energies, 2 runs (6 atoms, 400 k-points): 11 s (bands at 65 k-points) and 17 s (bands at 161 k-points) on 4 vCPUs (AMD EPYC).", "r²SCAN single point with band energies, 3 runs (6 atoms, 400 k-points): from 8 s (bands at 387 k-points) to 10 s (bands at 320 k-points) on 16 vCPUs (AMD EPYC), summing to 28 s.", "BoltzTraP2, band interpolation and Boltzmann transport, 3 runs (6 atoms, 4 bands): from 3 s (65 irreducible k-points) to 3 s (387 irreducible k-points) on 4 vCPUs (Intel Xeon), summing to 9 s.", "Together these used 9.9 vCPU-minutes."]}}